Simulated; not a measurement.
{"formula": "Mg2Si2AsP3", "space_group": "C2", "property": "point defect", "of": {"defect": "P on As's site"}, "method": {"name": "HSE06 supercell at one k-point, with the atoms held where r²SCAN left them after a search in PBEsol, and corrected for its size", "program": "VASP 6.6.1, with our DFT code for the band gap and the permittivities, and pydefect 0.10.1 for the correction", "known_error": "This sort of defect wasn't checked systematically, but donors' levels deeper than 0.1 eV were 0.3 eV from measured ones on average, and anion vacancies' 0.5 eV."}, "notes": ["Charges from +2 to −2 were calculated, in a supercell of 48 atoms whose images lie 10.5 Å apart. There, at one mean-value k-point, away from Γ, VASP relaxed 14 defect structures with PBEsol, and then, with r²SCAN, the best at each charge that the defect held. A relaxation stops, often at its first step in the second functional, once it is predicted to gain under 4 meV more in the first or 8 meV in the second, and that gain is counted. One that runs out of steps may have up to 50 meV left. The size correction (after Kumagai and Oba) uses a static permittivity of 10.2 to 10.6 by axis.", "VASP then ran HSE06 on one of the defect's structures and on the perfect cell, with the atoms held. Those are the states that were stable in r²SCAN or might become so, and the hybrid hasn't tested any other charge. The valence-band top is the perfect cell's highest level, moved by r²SCAN's step from its k-point to the true top, and the gap of 1.9 eV is HSE06's by our DFT code.", "An electron that might trap itself beside it wasn't sought. Only the nearest neighbours are listed, so longer bonds may be left out.", "The remaining notes are on the crystal's structure and ground state.", "The gap in r²SCAN is typically 20 to 30% too narrow, by our tests."], "values": {"host_band_gap_eV": 1.93, "stable_charges": [0], "transition_levels": []}, "structure": {"cell": {"a": 11.771, "b": 5.752, "c": 5.788, "beta": 118.86}, "sites": [["Mg", "4c", 0.129, 0, 0.8723], ["Si", "4c", 0.127, 0.512, 0.3821], ["As", "2a", 0, 0.2937, 0], ["P", "2b", 0, 0.7171, 0.5], ["P", "4c", 0.2502, 0.2594, 0.7063]], "relaxed_in": "r²SCAN", "starting_structure": "a calculated one from the Open Quantum Materials Database"}, "ground_state": {"method": "r²SCAN", "program": "our DFT code", "energy_above_hull_meV_per_atom": 3, "magnetic_order": "none"}, "notes_on_the_results": {"notes": ["The defect is neutral at every Fermi level, with no level found in the gap. No positive state was found to be stable in the gap. No negative state was found to be stable in the gap.", "Counting from the valence-band top, the study from r²SCAN's energies, in the same gap, has no level in the gap.", "At a charge of 0, it has 2 Si at 2.26 Å and 2 Mg at 2.56 Å, where As had 2 Si at 2.35 Å and 2 Mg at 2.61 Å."]}, "run_times": {"this_property": ["Our DFT code, r²SCAN single point (8 atoms, 60 k-points): 11 s on 4 vCPUs (AMD EPYC).", "Our DFT code, HSE06 single point with band energies (8 atoms, 60 k-points, bands at 4 k-points): 62 s on 16 vCPUs (AMD EPYC).", "Our DFT code, r²SCAN single point with band energies (8 atoms, 5×5×5 k-mesh, bands at 4 k-points): 10 s on 4 vCPUs (AMD EPYC).", "Our DFT code, r²SCAN DFPT Γ-point phonons, permittivity and Born charges with their ground state (8 atoms, 96 k-points, further k-points of its own for the field's response): 38 s on 16 vCPUs (AMD EPYC).", "pydefect, finite-size charge corrections, 14 runs: 2 to 3 s each on 4 vCPUs (AMD EPYC), summing to 40 s.", "Its runs, timed or not, include those on the perfect crystal, and the semilocal search for the defect's structures."]}}